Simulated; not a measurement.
{"formula": "NH5VSe2O7", "space_group": "P2_1/m", "property": "effective masses", "method": {"name": "r²SCAN+U without spin–orbit coupling or phonons, as the bare bands' conductivity masses, averaged over each edge's carriers at 300 K", "program": "The DFT code and BoltzTraP2 26.3.1"}, "notes": ["A carrier's mass is the harmonic mean over directions.", "The distance to the next band is the least at one k-point, among the states within 0.1 eV of the edge.", "The moments are held in their order, which a real crystal may have lost at 300 K. Another order, even of nearly the same energy, can halve or double a heavy mass.", "Values are capped at 50 mₑ. A heavier mass is only rough, and the interpolation's noise can make it far too light.", "These masses can depend strongly on the U, and with the same U two codes differed by a quarter in one of our tests. Real carriers in such a crystal may hop as small polarons, which are left out.", "Coordinates of k are in the reciprocal axes of the conventional cell.", "The remaining notes are on the crystal's structure and ground state.", "r²SCAN+U can choose the wrong magnetic order, or give one to a crystal that really has none.", "A U can give moments to a compound with one d electron that really has none, as it does the metal SrVO₃, and VO₂, whose ions really pair."], "caution": "Some of these results are doubtful; see the notes after them.", "values": {"electron_mass_mₑ": 5.1, "electron_masses_by_direction_mₑ": {"along a": 1.8, "normal to the ab plane": 33, "along b": "over 50"}, "electron_density_of_states_mass_mₑ": 6.1, "effective_density_of_conduction_states_at_300_K_per_cm3": 3.8e+20, "conduction_bottom_at": "zone-boundary point k = (0, 0.5, 0)", "distance_to_the_next_conduction_band_of_its_spin_eV": 0.02, "hole_mass_mₑ": 12, "hole_masses_by_direction_mₑ": {"at 6° from c": 7.2, "along b": 17, "at 6° from the normal to the bc plane": 22}, "hole_density_of_states_mass_mₑ": 8.1, "effective_density_of_valence_states_at_300_K_per_cm3": 5.8e+20, "valence_top_at": "zone-boundary point k = (0.5, 0.5, −0.5)", "distance_to_the_next_valence_band_of_its_spin_eV": 0.95}, "structure": {"cell": {"a": 4.008, "b": 10.526, "c": 7.909, "beta": 97.97}, "sites": [["N", "2e", 0.3563, 0.25, 0.9838], ["H", "2a", 0, 0, 0], ["H", "2e", 0.1894, 0.25, 0.8735], ["H", "2e", 0.2274, 0.25, 0.0869], ["H", "4f", 0.5049, 0.17, 0.9824], ["V", "2e", 0.9255, 0.25, 0.4553], ["Se", "4f", 0.207, 0.508, 0.3085], ["O", "2e", 0.5222, 0.25, 0.4635], ["O", "4f", 0.0414, 0.6244, 0.7285], ["O", "4f", 0.0728, 0.1174, 0.6319], ["O", "4f", 0.2094, 0.5517, 0.1006]], "relaxed_in": "r²SCAN+U (U = 1 eV on V)", "starting_structure": "a measured one from the Crystallography Open Database"}, "ground_state": {"method": "r²SCAN+U", "program": "dft", "energy_above_hull_meV_per_atom": 60, "magnetic_order": "antiferromagnetic"}, "notes_on_the_results": {"notes": ["Electrons, whose edge lies at the zone-boundary point k = (0, 0.5, 0): 1.82 mₑ along a, 33.3 normal to the ab plane and 65 along b, with a harmonic mean of 5.06. Their density-of-states mass, with all bands and valleys, is 6.14 mₑ. At the edge's own wavevector, the next band of its spin lies 0.11 eV higher. Among the states within 0.1 eV of the edge, that vertical distance falls to about 0.02 eV.", "The gap of these bands, 2.00 eV, is well under HSE06's, 3.55, but HSE06 can overstate the gaps of such compounds, so either may be the nearer."], "on_the_method": {"known_error": "We have no test on magnets or on bands as narrow as its electrons' and holes', whose masses depend strongly on the functional and the U, and whose real carriers often hop as small polarons."}}, "run_times": {"this_property": ["r²SCAN+U single point with band energies, 4 runs (32 atoms, 120 k-points, spin-polarised): from 61 s (bands at 63 k-points) to 2.6 min (bands at 320 k-points) on 16 vCPUs (AMD EPYC), summing to 8.2 min.", "BoltzTraP2, band interpolation and Boltzmann transport (32 atoms, 6 bands, 287 irreducible k-points): 4 s on 4 vCPUs (AMD EPYC).", "Together these used 2.2 vCPU-hours."]}}